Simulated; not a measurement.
{"formula": "MgV2O6", "space_group": "C2/m", "property": "spin–orbit splittings at the band edges", "method": {"name": "r²SCAN with spin–orbit coupling", "program": "dft", "known_error": "In our tests on 11 semiconductors with no atom heavier than tellurium, r²SCAN's split-off energies were typically 5% under the measured ones (in Carrier and Wei, arXiv:cond-mat/0403409), while its gaps are usually too narrow, and its spin splittings have had only one test against measurement (Sakano et al., arXiv:1205.3005)."}, "notes": ["The bands, and so the gap, were made self-consistent with spin–orbit coupling, with no atom moved.", "The crystal has an inversion, which with time reversal keeps every level twofold, so no band's spins are split.", "Coordinates of k are in the reciprocal axes of the conventional cell.", "The remaining notes are on the crystal's structure and ground state.", "A crystal with this formula and space group has been made, but this one began from another, predicted structure, and needn't have the same arrangement of atoms.", "In our tests on thirteen oxides of pentavalent V, the gap in r²SCAN was from 13% narrower than the measured one to 30% wider, and more often wider."], "structure": {"cell": {"a": 10.234, "b": 3.146, "c": 6.967, "beta": 98.91}, "sites": [["Mg", "2a", 0, 0, 0], ["V", "4i", 0.3224, 0, 0.3064], ["O", "4i", 0.1845, 0, 0.1567], ["O", "4i", 0.1591, 0, 0.567], ["O", "4i", 0.444, 0, 0.1694]], "relaxed_in": "r²SCAN+rVV10", "starting_structure": "a calculated one from the Alexandria database"}, "values": {"r²SCAN_gap_without_the_coupling_eV": 3.0, "r²SCAN_gap_with_the_coupling_eV": 3.0, "valence_top_at": "Γ", "conduction_bottom_at": "near k = (0.26, 0.46, −0.43)", "valence_spin_splitting_meV": 0, "valence_spin_splitting_coefficient_α_eV_Å": 0, "conduction_spin_splitting_meV": 0, "conduction_spin_splitting_coefficient_α_eV_Å": 0}, "ground_state": {"method": "r²SCAN+rVV10", "program": "dft", "energy_above_hull_meV_per_atom": 24, "magnetic_order": "none"}, "notes_on_the_results": {"notes": ["Without the coupling, neither edge is a threefold level that lies clear of the other bands, so no split-off energy is given.", "The remaining notes are on the crystal's structure and ground state.", "The crystal lies 24 meV per atom above another structure of this formula, one from the Materials Project in space group Pbcn."]}, "run_times": {"this_property": ["r²SCAN single point, 2 runs (9 atoms): 9 s (96 k-points) and 17 s (384 k-points) on 4 vCPUs (AMD EPYC).", "r²SCAN single point with band energies, 3 runs (9 atoms, 96 k-points): from 6 s (bands at 15 k-points) to 15 s (bands at 157 k-points) on 4 vCPUs (AMD EPYC), summing to 32 s.", "r²SCAN+SOC single point with band energies (9 atoms, 96 k-points, with a search for the band edges over many further k-points): 14 s on 16 vCPUs (AMD EPYC).", "Together these used 7.6 vCPU-minutes."]}}